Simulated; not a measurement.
{"formula": "BaVO3", "space_group": "C222_1", "property": "magnetic ground state among collinear orders", "method": {"name": "r²SCAN+U (U = 1 eV on V)", "program": "dft", "known_error": "On oxides and halides with a U in our tests, it told rightly whether a magnet has a net moment or is an antiferromagnet in 158 of 184, missed measured ordered moments by 0.3 μB on average, and gave an order to 10 of 11 that really have none. Its competing phases and elements may have used any of our builds. Put on one zero, their energies agreed within 0.13 meV per atom in nine of ten, but about one magnetic run in fifty ended in another state."}, "notes": ["The moments are spins alone, and a site's is that within a sphere whose radius is about 0.4 of its atom's shortest bond.", "A label such as V1 counts that element's sites, in the structure's order.", "A U can give moments to a compound with one d electron that really has none, as it does the metal SrVO₃, and VO₂, whose ions really pair."], "caution": "Some of these results are doubtful; see the notes after them.", "values": {"magnetic_order": "ferromagnetic", "kind_of_order_is_decided_in_this_method": false, "net_moment_μB_per_formula_unit": 1.0, "magnetisation_T": 0.18, "site_moments_μB": {"V1": 0.88, "V2": 0.76, "O2": -0.04, "O4": -0.05}, "list_of_orders": [{"order": "parallel spins", "energy_meV_per_magnetic_atom": 0}, {"order": "spins opposed in all of the V2–V2 pairs at 2.65 Å, none of the V1–V2 pairs at 3.86 Å, none at 3.90 Å and none at 3.98 Å", "energy_meV_per_magnetic_atom": 0.7}, {"order": "spins opposed in none of the V2–V2 pairs at 2.65 Å, half of the V1–V2 pairs at 3.86 Å, none at 3.90 Å and half at 3.98 Å", "energy_meV_per_magnetic_atom": 5.1}, {"order": "spins opposed in none of the V2–V2 pairs at 2.65 Å, all of the V1–V2 pairs at 3.86 Å, all at 3.90 Å and all at 3.98 Å", "energy_meV_per_magnetic_atom": 34}]}, "structure": {"cell": {"a": 5.722, "b": 9.78, "c": 13.829}, "sites": [["Ba", "4b", 0, 0.0028, 0.25], ["Ba", "8c", 0.0038, 0.3347, 0.4045], ["V", "4a", 0.0101, 0, 0], ["V", "8c", 0.0035, 0.3336, 0.6541], ["O", "4b", 0, 0.5197, 0.25], ["O", "8c", 0.0151, 0.1549, 0.5782], ["O", "8c", 0.2182, 0.2565, 0.7466], ["O", "8c", 0.2325, 0.4066, 0.9163], ["O", "8c", 0.243, 0.0855, 0.0793]], "relaxed_in": "r²SCAN+U (U = 1 eV on V)", "starting_structure": "a calculated one from the Alexandria database"}, "ground_state": {"method": "r²SCAN+U", "program": "dft", "energy_above_hull_meV_per_atom": 42}, "notes_on_the_results": {"notes": ["By their coarse meshes of k-points, the list's energies can be several meV off.", "The lowest calculated mixture of competing phases rests on the fitted energy of V, with which that metal's compounds are usually off by 0.1 eV for each of its atoms, and seldom by over 0.3. Alloys and other metal-rich compounds of V are left out in r²SCAN+U, and one of them might lower the mixture.", "The magnetic order is undecided, since the lowest states are too close to rank with confidence. One of them has opposed spins and no net moment, and the values are for another. The pairs that O bridges at over 140° are V–O–V at 3.86 to 3.98 Å (172 to 178°).", "This is the lowest state found from 21 collinear starts. The list's distances and energies, per V, are from rougher runs with fewer k-points, on the structure relaxed from parallel spins. With the two compared states relaxed and with the full k-points, the best other state lies 0.2 meV per V higher. The gap depends on the order: in r²SCAN+U and on the same k-points, another state, with opposed spins and no net moment, has a gap that is 0.32 eV wider. The list leaves out further states, from +7.1 up.", "The electrons with a U may settle in several states, and this is the lowest that a search found in this cell."]}}